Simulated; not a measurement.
{"material": "In₀.₀₆₂₅Al₀.₈₁₂₅Ga₀.₁₂₅As/MgS on Ge(110)", "family": "junctions between semiconductors of different families", "design": {"substrate": "Ge", "face": "110", "first": "In0.0625Al0.8125Ga0.125As", "second": "MgS"}, "junction": "In₀.₀₆₂₅Al₀.₈₁₂₅Ga₀.₁₂₅As/MgS on Ge(110)", "substrate": "Ge", "face": "110", "method": "VASP. Each layer is strained to the substrate's lattice and relaxed in r²SCAN+rVV10. Its band edges are HSE06's, plus the shift that spin–orbit coupling gives the valence edge in r²SCAN. A superlattice of the two, relaxed in r²SCAN, lines them up. An alloy's conduction edge is the centre of its lowest unfolded valley. Its valence edge comes from the centre of its cell's three top levels, split again by the standard three-band formula, with its parents' calculated splitting under this strain and the cell's own strength of spin–orbit coupling.", "check_against_measurements": {"summary": "Against 14 measured junctions between families, the barrier for holes missed by 0.38 eV on average and by up to 0.75. Ten have germanium or its tin alloy as one side, six of them from one laboratory, and all ten steps came out too large in size. Only two join a III–V to a II–VI, and both came out about 0.2 eV too small. The other two, with silicon and copper chloride, came out 0.6 eV too small, and silicon-rich layers were left out of these rules after that was seen. Ten were measured on (001), where the offset depends on the interface's make-up, and all were calculated on (110). Barriers for electrons missed by 0.34 on average, their changes were no better than predicting none, and the gaps weren't scored.", "properties": {"barrier for holes": {"bar": "missed, with values 0.38 eV off on average against a bar of 0.34, though its error in a change is 0.17 where predicting no change has 0.49", "least_change_taken_as_resolved": "0.65 eV"}}, "failed": {"barrier for electrons": "an error in a change of 0.34 eV, against a bar of 0.17 and 0.33 for predicting no change"}}, "limits": "The atoms are at rest and the interfaces abrupt. Each layer is taken as coherent and uniform, whether or not it could be grown so. This method's gaps are mostly too small, by up to about 0.3 eV in cubic III–V compounds, 0.5 in cubic II–VI ones and 0.9 in ZnO, so it can close a narrow gap that is really open. Real interfaces between families mix and dope each other, which is left out. Against the centre of the top levels in cells of 256 atoms, in r²SCAN without spin–orbit coupling, an alloy's valence edge was mostly within 0.04 eV, but up to 0.12 too low in alloys of very unlike anions, whose highest, partly localised level lay up to 0.18 above it. The small cell also mixes the valleys, so the conduction edge can lie 0.3 eV above the cell's lowest level, and is then uncertain by about 0.1.", "definition": "A barrier is the step in energy that a carrier meets in passing from the first layer into the second, as the mean of the superlattice's two interfaces. For electrons it is the second layer's conduction edge less the first's, and for holes the first layer's valence edge less the second's.", "barriers_eV": {"HSE06": {"electrons": 0.218, "holes": 2.355}, "HSE06 with spin–orbit coupling": {"electrons": 0.218, "holes": 2.421}}, "alignment_as_calculated": "of type I, with both carriers in the first layer, though its smaller barrier is near enough to zero for the method's error to change the type", "first_layer": {"material": "In0.0625Al0.8125Ga0.125As", "cell": "one special quasirandom structure of 32 atoms", "unstrained_a_by_Vegards_law_A": 5.69, "mean_strain_in_plane_percent": -0.7, "strain_along_growth_axis_percent": 0.43, "mean_tensile_stress_in_plane_GPa": -1.1, "mean_bond_lengths_A": {"Al–As": 2.447, "Ga–As": 2.454, "In–As": 2.584}, "band_gap_eV": {"HSE06": 1.983, "HSE06 with spin–orbit coupling": 1.895}, "HSE06_valleys_above_conduction_edge_eV": {"X": [0.06, 0.06, 0.0], "Δ": [0.17, 0.17, 0.12], "Γ": [0.52], "L": [0.69, 0.68, 0.58, 0.57]}, "splitting_of_top_two_valence_bands_from_its_parents_under_this_strain_eV": 0.056, "small_cells_own_highest_level_above_the_valence_edge_eV": -0.003, "structure_before_relaxing": {"cell_A": [[7.99, 0.0, 0.0], [0.0, 11.3, 0.0], [0.0, 0.0, 8.081]], "symbols": ["In", "As", "Al", "As", "Al", "As", "Al", "As", "Ga", "As", "Al", "As", "Al", "As", "Al", "As", "Al", "As", "Al", "As", "Al", "As", "Ga", "As", "Al", "As", "Al", "As", "Al", "As", "Al", "As"], "positions_A": [[0.0, 0.0, 1.01], [0.0, 1.412, 3.03], [1.998, 2.825, 3.03], [1.998, 4.238, 1.01], [0.0, 0.0, 5.051], [0.0, 1.412, 7.071], [1.998, 2.825, 7.071], [1.998, 4.238, 5.051], [0.0, 5.65, 1.01], [0.0, 7.062, 3.03], [1.998, 8.475, 3.03], [1.998, 9.888, 1.01], [0.0, 5.65, 5.051], [0.0, 7.062, 7.071], [1.998, 8.475, 7.071], [1.998, 9.888, 5.051], [3.995, 0.0, 1.01], [3.995, 1.412, 3.03], [5.993, 2.825, 3.03], [5.993, 4.238, 1.01], [3.995, 0.0, 5.051], [3.995, 1.412, 7.071], [5.993, 2.825, 7.071], [5.993, 4.238, 5.051], [3.995, 5.65, 1.01], [3.995, 7.062, 3.03], [5.993, 8.475, 3.03], [5.993, 9.888, 1.01], [3.995, 5.65, 5.051], [3.995, 7.062, 7.071], [5.993, 8.475, 7.071], [5.993, 9.888, 5.051]]}, "structure_after_relaxing": {"cell_A": [[7.99, 0.0, 0.0], [0.0, 11.3, 0.0], [0.0, 0.0, 8.082]], "symbols": ["In", "As", "Al", "As", "Al", "As", "Al", "As", "Ga", "As", "Al", "As", "Al", "As", "Al", "As", "Al", "As", "Al", "As", "Al", "As", "Ga", "As", "Al", "As", "Al", "As", "Al", "As", "Al", "As"], "positions_A": [[-0.001, 0.009, 1.012], [0.0, 1.493, 3.131], [2.014, 2.854, 3.045], [2.0, 4.232, 1.011], [-0.002, 0.003, 5.051], [0.003, 1.491, 6.975], [2.014, 2.858, 7.058], [2.009, 4.256, 5.051], [-0.001, 5.652, 1.008], [-0.001, 7.057, 3.033], [2.011, 8.455, 3.046], [2.094, 9.798, 1.011], [0.0, 5.654, 5.052], [-0.0, 7.059, 7.069], [2.01, 8.456, 7.058], [1.996, 9.882, 5.053], [3.997, 0.005, 1.01], [3.995, 1.408, 3.029], [5.977, 2.85, 3.043], [5.989, 4.233, 1.01], [3.996, 0.005, 5.05], [3.993, 1.408, 7.072], [5.978, 2.855, 7.055], [5.981, 4.259, 5.046], [3.994, 5.655, 1.008], [3.996, 7.034, 3.041], [5.98, 8.455, 3.046], [5.897, 9.797, 1.011], [3.994, 5.656, 5.053], [3.995, 7.036, 7.061], [5.979, 8.456, 7.057], [5.993, 9.88, 5.051]]}}, "second_layer": {"material": "MgS", "cell": "four atoms", "unstrained_a_by_Vegards_law_A": 5.647, "mean_strain_in_plane_percent": 0.05, "strain_along_growth_axis_percent": -0.14, "mean_tensile_stress_in_plane_GPa": -0.1, "mean_bond_lengths_A": {"Mg–S": 2.445}, "band_gap_eV": {"HSE06": 4.556, "HSE06 with spin–orbit coupling": 4.534}, "HSE06_valleys_above_conduction_edge_eV": {"Γ": [0.0], "X": [0.29, 0.29, 0.29], "Δ": [0.49, 0.49, 0.49], "L": [1.71, 1.71, 1.72, 1.72]}, "r2SCAN_splitting_of_top_two_valence_bands_eV": 0.008, "structure_before_relaxing": {"cell_A": [[3.995, 0.0, 0.0], [0.0, 5.65, 0.0], [0.0, 0.0, 3.992]], "symbols": ["Mg", "S", "Mg", "S"], "positions_A": [[0.0, 0.0, 0.998], [0.0, 1.412, 2.994], [1.998, 2.825, 2.994], [1.998, 4.238, 0.998]]}, "structure_after_relaxing": {"cell_A": [[3.995, 0.0, 0.0], [0.0, 5.65, 0.0], [0.0, 0.0, 3.988]], "symbols": ["Mg", "S", "Mg", "S"], "positions_A": [[-0.0, -0.001, 0.997], [0.0, 1.413, 2.991], [1.998, 2.824, 2.991], [1.998, 4.238, 0.997]]}}, "superlattice_before_relaxing": {"cell_A": [[7.99, 0.0, 0.0], [0.0, 11.3, 0.0], [0.0, 0.0, 32.113]], "symbols": ["In", "As", "Al", "As", "Al", "As", "Al", "As", "Ga", "As", "Al", "As", "Al", "As", "Al", "As", "Al", "As", "Al", "As", "Al", "As", "Ga", "As", "Al", "As", "Al", "As", "Al", "As", "Al", "As", "In", "As", "Al", "As", "Al", "As", "Al", "As", "Ga", "As", "Al", "As", "Al", "As", "Al", "As", "Al", "As", "Al", "As", "Al", "As", "Ga", "As", "Al", "As", "Al", "As", "Al", "As", "Al", "As", "Mg", "S", "Mg", "S", "Mg", "S", "Mg", "S", "Mg", "S", "Mg", "S", "Mg", "S", "Mg", "S", "Mg", "S", "Mg", "S", "Mg", "S", "Mg", "S", "Mg", "S", "Mg", "S", "Mg", "S", "Mg", "S", "Mg", "S", "Mg", "S", "Mg", "S", "Mg", "S", "Mg", "S", "Mg", "S", "Mg", "S", "Mg", "S", "Mg", "S", "Mg", "S", "Mg", "S", "Mg", "S", "Mg", "S", "Mg", "S", "Mg", "S", "Mg", "S"], "positions_A": [[7.99, 0.009, 1.012], [0.0, 1.493, 3.131], [2.014, 2.854, 3.045], [2.0, 4.232, 1.011], [7.988, 0.003, 5.051], [0.003, 1.491, 6.975], [2.014, 2.858, 7.058], [2.009, 4.256, 5.051], [7.99, 5.652, 1.008], [7.99, 7.057, 3.033], [2.011, 8.455, 3.046], [2.094, 9.798, 1.011], [0.0, 5.654, 5.052], [7.99, 7.059, 7.069], [2.01, 8.456, 7.058], [1.996, 9.882, 5.053], [3.997, 0.005, 1.01], [3.995, 1.408, 3.029], [5.977, 2.85, 3.043], [5.989, 4.233, 1.01], [3.996, 0.005, 5.05], [3.993, 1.408, 7.072], [5.978, 2.855, 7.055], [5.981, 4.259, 5.046], [3.994, 5.655, 1.008], [3.996, 7.034, 3.041], [5.98, 8.455, 3.046], [5.897, 9.797, 1.011], [3.994, 5.656, 5.053], [3.995, 7.036, 7.061], [5.979, 8.456, 7.057], [5.993, 9.88, 5.051], [7.99, 0.009, 9.093], [0.0, 1.493, 11.212], [2.014, 2.854, 11.126], [2.0, 4.232, 9.092], [7.988, 0.003, 13.133], [0.003, 1.491, 15.057], [2.014, 2.858, 15.139], [2.009, 4.256, 13.132], [7.99, 5.652, 9.09], [7.99, 7.057, 11.114], [2.011, 8.455, 11.128], [2.094, 9.798, 9.093], [0.0, 5.654, 13.134], [7.99, 7.059, 15.15], [2.01, 8.456, 15.139], [1.996, 9.882, 13.134], [3.997, 0.005, 9.091], [3.995, 1.408, 11.11], [5.977, 2.85, 11.125], [5.989, 4.233, 9.092], [3.996, 0.005, 13.132], [3.993, 1.408, 15.153], [5.978, 2.855, 15.136], [5.981, 4.259, 13.127], [3.994, 5.655, 9.089], [3.996, 7.034, 11.123], [5.98, 8.455, 11.127], [5.897, 9.797, 9.092], [3.994, 5.656, 13.134], [3.995, 7.036, 15.142], [5.979, 8.456, 15.139], [5.993, 9.88, 13.133], [7.99, 11.299, 17.16], [7.99, 1.413, 19.154], [1.998, 2.824, 19.154], [1.998, 4.238, 17.16], [7.99, 11.299, 21.148], [7.99, 1.413, 23.141], [1.998, 2.824, 23.141], [1.998, 4.238, 21.148], [7.99, 11.299, 25.135], [7.99, 1.413, 27.129], [1.998, 2.824, 27.129], [1.998, 4.238, 25.135], [7.99, 11.299, 29.123], [7.99, 1.413, 31.117], [1.998, 2.824, 31.117], [1.998, 4.238, 29.123], [7.99, 5.649, 17.16], [7.99, 7.063, 19.154], [1.998, 8.474, 19.154], [1.998, 9.888, 17.16], [7.99, 5.649, 21.148], [7.99, 7.063, 23.141], [1.998, 8.474, 23.141], [1.998, 9.888, 21.148], [7.99, 5.649, 25.135], [7.99, 7.063, 27.129], [1.998, 8.474, 27.129], [1.998, 9.888, 25.135], [7.99, 5.649, 29.123], [7.99, 7.063, 31.117], [1.998, 8.474, 31.117], [1.998, 9.888, 29.123], [3.995, 11.299, 17.16], [3.995, 1.413, 19.154], [5.993, 2.824, 19.154], [5.993, 4.238, 17.16], [3.995, 11.299, 21.148], [3.995, 1.413, 23.141], [5.993, 2.824, 23.141], [5.993, 4.238, 21.148], [3.995, 11.299, 25.135], [3.995, 1.413, 27.129], [5.993, 2.824, 27.129], [5.993, 4.238, 25.135], [3.995, 11.299, 29.123], [3.995, 1.413, 31.117], [5.993, 2.824, 31.117], [5.993, 4.238, 29.123], [3.995, 5.649, 17.16], [3.995, 7.063, 19.154], [5.993, 8.474, 19.154], [5.993, 9.888, 17.16], [3.995, 5.649, 21.148], [3.995, 7.063, 23.141], [5.993, 8.474, 23.141], [5.993, 9.888, 21.148], [3.995, 5.649, 25.135], [3.995, 7.063, 27.129], [5.993, 8.474, 27.129], [5.993, 9.888, 25.135], [3.995, 5.649, 29.123], [3.995, 7.063, 31.117], [5.993, 8.474, 31.117], [5.993, 9.888, 29.123]]}, "superlattice_after_relaxing": {"cell_A": [[7.99, 0.0, 0.0], [0.0, 11.3, 0.0], [0.0, 0.0, 32.113]], "symbols": ["In", "As", "Al", "As", "Al", "As", "Al", "As", "Ga", "As", "Al", "As", "Al", "As", "Al", "As", "Al", "As", "Al", "As", "Al", "As", "Ga", "As", "Al", "As", "Al", "As", "Al", "As", "Al", "As", "In", "As", "Al", "As", "Al", "As", "Al", "As", "Ga", "As", "Al", "As", "Al", "As", "Al", "As", "Al", "As", "Al", "As", "Al", "As", "Ga", "As", "Al", "As", "Al", "As", "Al", "As", "Al", "As", "Mg", "S", "Mg", "S", "Mg", "S", "Mg", "S", "Mg", "S", "Mg", "S", "Mg", "S", "Mg", "S", "Mg", "S", "Mg", "S", "Mg", "S", "Mg", "S", "Mg", "S", "Mg", "S", "Mg", "S", "Mg", "S", "Mg", "S", "Mg", "S", "Mg", "S", "Mg", "S", "Mg", "S", "Mg", "S", "Mg", "S", "Mg", "S", "Mg", "S", "Mg", "S", "Mg", "S", "Mg", "S", "Mg", "S", "Mg", "S", "Mg", "S", "Mg", "S"], "positions_A": [[7.99, 0.043, 1.089], [-0.001, 1.659, 3.114], [2.019, 3.024, 3.065], [2.009, 4.336, 1.014], [7.988, 0.167, 5.051], [0.004, 1.649, 6.985], [2.013, 3.019, 7.082], [2.007, 4.415, 5.076], [7.99, 5.698, 1.106], [7.989, 7.232, 3.03], [2.018, 8.631, 3.058], [2.114, 9.898, 0.994], [0.0, 5.818, 5.052], [7.99, 7.224, 7.069], [2.011, 8.621, 7.079], [1.995, 10.043, 5.073], [3.995, 0.094, 1.047], [3.994, 1.566, 3.017], [5.969, 3.022, 3.063], [5.98, 4.337, 1.014], [3.996, 0.165, 5.046], [3.991, 1.568, 7.069], [5.978, 3.017, 7.078], [5.981, 4.419, 5.07], [3.994, 5.737, 1.048], [3.994, 7.194, 3.027], [5.971, 8.63, 3.057], [5.876, 9.898, 0.994], [3.993, 5.818, 5.049], [3.995, 7.198, 7.063], [5.979, 8.62, 7.079], [5.993, 10.041, 5.071], [7.99, 0.173, 9.116], [0.002, 1.661, 11.24], [2.016, 3.024, 11.161], [2.001, 4.394, 9.117], [7.993, 0.177, 13.17], [0.014, 1.52, 15.195], [1.996, 2.922, 15.128], [2.003, 4.415, 13.186], [7.99, 5.818, 9.092], [7.99, 7.217, 11.114], [2.015, 8.61, 11.155], [2.096, 9.958, 9.119], [0.004, 5.832, 13.14], [7.99, 7.194, 15.155], [1.997, 8.572, 15.122], [1.998, 10.049, 13.158], [3.997, 0.168, 9.091], [3.995, 1.577, 11.101], [5.977, 3.019, 11.154], [5.989, 4.397, 9.115], [3.994, 0.177, 13.118], [3.981, 1.521, 15.149], [5.995, 2.875, 15.08], [5.988, 4.42, 13.175], [3.994, 5.818, 9.096], [3.998, 7.18, 11.138], [5.977, 8.614, 11.157], [5.896, 9.957, 9.119], [3.992, 5.832, 13.175], [3.996, 7.204, 15.175], [5.994, 8.574, 15.119], [5.994, 10.055, 13.158], [7.987, 11.206, 17.178], [7.989, 1.265, 19.2], [1.999, 2.659, 19.133], [2.0, 4.116, 17.129], [7.99, 11.136, 21.167], [7.991, 1.266, 23.136], [1.999, 2.67, 23.118], [1.999, 4.082, 21.123], [7.991, 11.139, 25.11], [7.991, 1.257, 27.088], [1.998, 2.661, 27.083], [1.999, 4.087, 25.103], [7.99, 11.135, 29.075], [7.99, 1.356, 30.987], [1.997, 2.755, 31.088], [2.003, 4.097, 29.049], [7.979, 5.558, 17.142], [7.992, 6.908, 19.184], [1.998, 8.305, 19.136], [1.997, 9.761, 17.131], [7.99, 5.489, 21.163], [7.991, 6.91, 23.146], [1.999, 8.316, 23.119], [1.999, 9.73, 21.124], [7.99, 5.493, 25.135], [7.99, 6.909, 27.127], [1.996, 8.318, 27.086], [1.999, 9.736, 25.102], [7.99, 5.488, 29.124], [7.99, 6.913, 31.136], [1.997, 8.336, 31.084], [1.998, 9.728, 29.073], [3.998, 11.211, 17.152], [3.997, 1.259, 19.187], [5.992, 2.668, 19.132], [5.992, 4.113, 17.14], [3.996, 11.139, 21.167], [3.995, 1.26, 23.15], [5.992, 2.669, 23.121], [5.993, 4.083, 21.129], [3.995, 11.144, 25.14], [3.995, 1.25, 27.143], [5.993, 2.661, 27.084], [5.991, 4.087, 25.105], [3.995, 11.131, 29.143], [3.994, 1.288, 31.157], [5.993, 2.754, 31.089], [5.987, 4.097, 29.05], [4.008, 5.559, 17.15], [3.994, 6.909, 19.189], [5.992, 8.302, 19.136], [5.993, 9.758, 17.131], [3.996, 5.488, 21.165], [3.995, 6.911, 23.145], [5.993, 8.315, 23.119], [5.993, 9.729, 21.124], [3.995, 5.495, 25.131], [3.995, 6.917, 27.119], [5.994, 8.318, 27.086], [5.992, 9.736, 25.102], [3.995, 5.484, 29.098], [3.994, 6.887, 31.13], [5.992, 8.336, 31.084], [5.992, 9.728, 29.073]]}, "run_times": ["r²SCAN+rVV10 relaxation of a strained layer in VASP, 2 runs (4 to 32 atoms): 58 to 1,657 s each on 16 vCPUs (Intel Xeon).", "r²SCAN and HSE06 levels of a strained layer in VASP, 2 runs (4 to 32 atoms): 86 to 474 s each on 16 vCPUs (AMD EPYC, Intel Xeon).", "r²SCAN levels of a strained layer, without and with spin–orbit coupling, in VASP, 2 runs (4 to 32 atoms): 33 to 308 s each on 16 vCPUs (AMD EPYC, Intel Xeon).", "r²SCAN relaxation of the superlattice in VASP (128 atoms): 2,240 s on 60 vCPUs (Intel Xeon)."]}